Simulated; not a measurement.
{"formula": "Sb2O3", "space_group": "P2_12_12_1", "property": "relaxed structure and formation energy", "method": {"name": "r²SCAN", "program": "our DFT code", "known_error": "On oxides and halides in our tests, it missed measured formation enthalpies by 0.07 eV per atom and volumes by 1% on average. Its competing phases and elements may have used any of our builds. Put on one zero, their energies agreed within 0.13 meV per atom in nine of ten, but about one magnetic run in fifty ended in another state."}, "notes": ["The values with spin–orbit coupling rest on a further run, with no atom moved. All the others leave it out. In our tests on six compounds, our DFT code and VASP differed by 0.01 eV per atom on average in the coupling's effect on the formation energy.", "The hull is built from a list of measured and predicted phases of these elements, in the same method. Most of those were relaxed by a learned potential and then loosely by DFT, which in a few left the potential's cell as it was.", "A label such as Sb1 counts that element's sites, in the structure's order.", "The measured crystal that matches it was made under high pressure, and may be only metastable at normal pressure.", "The formation energy is relative to rhombohedral Sb and O₂ molecules.", "A real form can lie above another if it is made at high pressure or temperature. DFT can also misrank two forms, as r²SCAN puts rutile above anatase, and hcp Co above bcc.", "The gap in r²SCAN is typically 20 to 30% too narrow, by our tests."], "caution": "Some of these results are doubtful; see the notes after them.", "values": {"formation_energy_eV_per_atom": -1.372, "energy_above_hull_meV_per_atom": 33, "cohesive_energy_eV_per_atom": 4.09, "band_gap_eV": 2.95, "gap_is_direct": false, "least_direct_gap_eV": 3.12, "density_g_per_cm3": 5.58, "volume_Å3_per_atom": 17.35, "magnetic_order": "none", "formation_energy_with_spin_orbit_eV_per_atom": -1.358, "band_gap_with_spin_orbit_eV": 2.91, "least_direct_gap_with_spin_orbit_eV": 3.09, "dimensions_of_bonding": 3, "is_polar": false, "nearest_neighbours_Å": {"Sb–O": 1.97}, "neighbours": {"Sb1 and Sb4": "4 O (3 at 1.97 to 2.03 and 1 at 2.68 to 2.77 Å) [SbO₃ trigonal pyramid; 1 more O at 3.16 to 3.21 Å]", "Sb2 and Sb3": "3 O at 1.97 to 2.00 Å [SbO₃ trigonal pyramid]", "O1, O4, O5 and O6": "2 Sb at 1.97 to 2.00 Å (117 to 134° apart)", "O2 and O3": "3 Sb (2 at 1.98 to 2.03 and 1 at 2.68 to 2.77 Å, the nearest two 130 to 136° apart)"}, "shortest_distances_of_other_pairs_Å": {"Sb–Sb": 3.4}, "lowest_mixture_of_other_formulas": [{"formula": "SbO2", "space_group": "C2/c", "share_of_atoms": 0.9, "formation_energy_eV_per_atom": -1.499, "structure_is_from": "the Materials Project"}, {"formula": "Sb", "share_of_atoms": 0.1}], "energy_above_that_mixture_meV_per_atom": -24}, "measured": ["Measured at 298 K: a = 7.477 Å, b = 7.567 Å and c = 11.641 Å (Orosel et al., Acta Crystallographica B, 2012; COD 2105059). That crystal was made under high pressure. The relaxed volume is 5.3% larger. In the measured cell, the relaxed fractional coordinates put the farthest atom 0.38 Å from its measured place. One Sb atom's 3 nearest O in the measured crystal lie at a mean of 2.06 Å, and in the relaxed one the same atoms lie at a mean of 1.98 Å. Either the calculation or the measurement may be at fault, since published coordinates are often much less sure than the cell.", "Measured on Sb2O3 (phase not stated): band gap 4.2 eV.", "Measured on Sb2O3 (Pccn): band gap 3.32 eV (powder, UV-Vis diffuse reflectance).", "Measured on Sb2O3 (senarmontite, Fd-3m): band gap 4.2 eV.", "Measured on Sb2O3 (phase not stated): cohesive energy 4.14 eV per atom (heats of formation).", "Measured on Sb2O3 (phase not stated): cohesive energy 4.0547 eV per atom (0 K).", "Measured on Sb2O3 (valentinite, Pccn): density 5.76 g/cm³ (printed as specific gravity).", "Measured on Sb2O3 (valentinite, Pccn): density 5.7 g/cm³.", "Measured on Sb2O3 (valentinite, orthorhombic, Pccn): density 5.8292 g/cm³ (X-ray).", "Measured on Sb4O6 (phase not stated): formation enthalpy -1441 kJ/mol (298.15 K).", "Measured on Sb2O3 (II, octahedral, Fd-3m): formation enthalpy -166.6 kcal/mol (298 K).", "Measured on Sb2O3 (β, cubic, Fd-3m): formation enthalpy -721 kJ/mol.", "Measured on Sb2O3 (Pccn): optical gap 3.32 eV (taking the transition as direct, at an unstated temperature, by diffuse reflectance, on a powder).", "Measured on Sb2O3 (Fd-3m): volume 17.10 Å³/atom (diffraction).", "Measured on Sb2O3 (Fd-3m): volume 17.17 Å³/atom (diffraction)."], "structure": {"cell": {"a": 7.611, "b": 7.719, "c": 11.809}, "sites": [["Sb", "4a", 0.0078, 0.012, 0.243], ["Sb", "4a", 0.0377, 0.566, 0.7617], ["Sb", "4a", 0.222, 0.2905, 0.485], ["Sb", "4a", 0.2312, 0.2421, 0.0168], ["O", "4a", 0.0146, 0.3598, 0.3922], ["O", "4a", 0.0654, 0.6848, 0.614], ["O", "4a", 0.0612, 0.2188, 0.1432], ["O", "4a", 0.1358, 0.7649, 0.8504], ["O", "4a", 0.1556, 0.4831, 0.9905], ["O", "4a", 0.2555, 0.4275, 0.7474]], "relaxed_in": "r²SCAN", "before_relaxation": {"source": "a measured one from the Crystallography Open Database", "space_group": "P2_12_12_1", "cell": {"a": 7.477, "b": 7.567, "c": 11.641}, "sites": [["Sb", "4a", 0.0079, 0.005, 0.245], ["Sb", "4a", 0.0284, 0.5656, 0.7616], ["Sb", "4a", 0.2211, 0.2812, 0.4842], ["Sb", "4a", 0.2358, 0.2405, 0.0118], ["O", "4a", 0.013, 0.347, 0.404], ["O", "4a", 0.051, 0.7021, 0.6096], ["O", "4a", 0.0549, 0.2236, 0.1471], ["O", "4a", 0.088, 0.7732, 0.8403], ["O", "4a", 0.1314, 0.4908, 0.9981], ["O", "4a", 0.2437, 0.4303, 0.7543]]}}, "notes_on_the_results": {"notes": ["DFT reaches this structure both by itself and after a learned potential has taken the relaxation's first steps. No distortion of lower symmetry was looked for, except any that an order of spins or orbitals brings, so the crystal may be unstable against one.", "Its volume ends 5% larger than in the measured structure from which it began, which is beyond the usual error.", "Through its 3 to 4 O, each Sb shares corners with 3 to 7 Sb (Sb–O–Sb 105 to 136°).", "The crystal lies 33 meV per atom above another structure of this formula, a measured one (COD 9007609) in space group Fd-3m, made of separate Sb₄O₆ molecules. That structure has a formation energy of −1.406 eV per atom and 18.0 Å³ per atom, and is listed with 20 atoms in its primitive cell. On its own mesh of k-points, that structure's gap is 3.7 eV in r²SCAN.", "The relaxed crystal is itself among the listed phases, one from the Materials Project, and the Materials Project or the COD lists a sample in its space group.", "No moments survive from a start with parallel spins.", "The band gap is indirect, from a point near k = (0.39, 0, 0) to Γ. The least direct gap lies at Γ. Here k is in the reciprocal axes of the conventional cell."]}, "run_times": {"relaxation_and_ground_state": ["The learned potential PET-MAD, first guess at the structure, which DFT may not use (40 atoms): 18 s on 4 vCPUs (AMD EPYC).", "Our DFT code, r²SCAN single point, 3 runs (40 atoms): from 22 s to 24 s (both of those: 18 k-points, spin-polarised) on 16 vCPUs (AMD EPYC), summing to 69 s.", "Our DFT code, r²SCAN single point (40 atoms, 8 k-points): 20 s on 4 vCPUs (AMD EPYC).", "Our DFT code, r²SCAN relaxation, 2 runs (40 atoms): 23 s (12 k-points, 7 steps) and 24 s (18 k-points, 8 steps) on 16 vCPUs (AMD EPYC).", "Our DFT code, r²SCAN single point with band energies, 3 runs (40 atoms, 18 k-points): from 18 s (bands at 7 k-points) to 28 s (bands at 16 k-points) on 16 vCPUs (AMD EPYC), summing to 74 s.", "Our DFT code, r²SCAN+SOC single point with band energies (40 atoms, 8 k-points, bands at 14 k-points): 58 s on 16 vCPUs (AMD EPYC).", "Together these used 69 vCPU-minutes."]}}